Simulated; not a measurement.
{"formula": "Pt8Al2Ge", "space_group": "C2/m", "property": "Bader charges", "method": {"name": "r²SCAN, with Bader's analysis of the density", "program": "our DFT code", "known_error": "In our tests on over 100 crystals, our DFT code's and VASP's mean charges of an element differed by 0.01 e in the median, and by about 0.3 e at most, in perchlorates, where our DFT code's match a calculation with all the electrons."}, "notes": ["Sites are numbered by element in the order of the structure's list, and are given only where an element's atoms differ by 0.05 e or more.", "A Bader charge is not an oxidation state: in a salt it's usually smaller, and in an alloy it also counts how the atoms share the space.", "Our own script averages the atoms' charges, and gives any maximum of the density on a bond between two like atoms of a non-metal or metalloid to those atoms.", "Electrons between the atoms, as in an electride, count as an atom's unless the density has a maximum there.", "The values leave out spin–orbit coupling."], "structure": {"cell": {"a": 16.217, "b": 3.954, "c": 5.488, "beta": 105.59}, "sites": [["Pt", "4i", 0.1054, 0, 0.4296], ["Pt", "4i", 0.1489, 0, 0.9675], ["Pt", "4i", 0.281, 0, 0.6928], ["Pt", "4i", 0.4735, 0, 0.2511], ["Al", "4i", 0.3161, 0, 0.2703], ["Ge", "2a", 0, 0, 0]], "relaxed_in": "r²SCAN", "starting_structure": "a calculated one from the Alexandria database"}, "values": {"mean_charges_e": {"Pt": -0.67, "Al": 2.24, "Ge": 0.89}, "charges_of_unlike_sites_e": {"Pt1": -0.47, "Pt2": -0.9, "Pt3": -0.86, "Pt4": -0.46}, "mean_basin_volumes_Å3": {"Pt": 18.8, "Al": 4.5, "Ge": 10.4}}, "ground_state": {"method": "r²SCAN", "program": "our DFT code", "energy_above_hull_meV_per_atom": 77, "magnetic_order": "none"}, "run_times": {"this_property": ["Our DFT code, r²SCAN single point with Bader charges (11 atoms, 630 k-points): 13 s on 16 vCPUs (AMD EPYC)."]}}